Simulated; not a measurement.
{"formula": "IrPd3Ge4", "space_group": "Pm", "property": "orbital make-up of the electronic states", "method": {"name": "r²SCAN, with Löwdin's projections of the states", "program": "our DFT code", "known_error": "In our tests on 61 crystals, our DFT code and VASP agreed within 0.05 eV on a centre and 1 point on a share nine times in ten, but another choice of orbitals often changes a share by 10 to 60% of itself, and typically moves a centre by 0.1 eV, or by 0.3 for an early metal's d and 0.7 for a metal's p."}, "notes": ["Our DFT code projects the states on free atoms' orbitals, made orthogonal by Löwdin's method, and our own script averages over energy, so counts and shares are approximate.", "A shell's centre is the mean energy of the middle 80% of its filled states, over all its element's atoms, and its marks are the means around their 10% and 90% points. Its count includes its share of the bonds, so a formally empty shell has one too.", "Energies are from the Fermi level, and states are counted down to −12 eV, or −17 for Ge 4s and Ge 4p. A shell may have gaps between its marks, so its centre is a mean and needn't be a level. Weight in a distant band can pull a mark far out, and the centre too.", "Densities of states are of both spins, and are converged to about 5%, except beside narrow peaks and in dips. Those at the Fermi level are averaged over about 0.1 eV, so beside a steep edge they take in its tail.", "The rest of the states lies in shells that aren't named, such as most elements' outer s, or in no orbital, as between the atoms. Most metals' empty p shells aren't projected on, so their neighbours' counts and shares take in part of that weight.", "These states are calculated without spin–orbit coupling, which would split Ir 5d."], "structure": {"cell": {"a": 5.708, "b": 3.573, "c": 6.258, "beta": 90.2}, "sites": [["Ir", "1a", 0, 0, 0], ["Pd", "1a", 0.4972, 0, 0.1191], ["Pd", "1b", 0.0032, 0.5, 0.6126], ["Pd", "1b", 0.5013, 0.5, 0.5036], ["Ge", "1a", 0.3123, 0, 0.7333], ["Ge", "1a", 0.8196, 0, 0.3821], ["Ge", "1b", 0.1796, 0.5, 0.225], ["Ge", "1b", 0.7007, 0.5, 0.8937]], "relaxed_in": "r²SCAN", "starting_structure": "a calculated one from the Open Quantum Materials Database"}, "values": {"filled_shells": {"Ir 5d": {"electrons_per_atom": 8.1, "centre_eV": -3.27, "lower_mark_eV": -6.1, "upper_mark_eV": -1.2}, "Pd 4d": {"electrons_per_atom": 9.2, "centre_eV": -3.92, "lower_mark_eV": -5.9, "upper_mark_eV": -2.2}, "Ge 4s": {"electrons_per_atom": 1.5, "centre_eV": -9.09, "lower_mark_eV": -11.3, "upper_mark_eV": -2.9}, "Ge 4p": {"electrons_per_atom": 2.6, "centre_eV": -4.03, "lower_mark_eV": -7.6, "upper_mark_eV": -1.0}}, "states_at_the_fermi_level_per_eV_per_atom": 0.24, "mean_states_per_eV_per_atom_in_ranges_from_the_fermi_level": {"−1.5 to 0 eV": 0.39, "−0.3 to 0 eV": 0.26, "0 to 0.3 eV": 0.24, "0 to 1.5 eV": 0.31}, "shares_at_the_fermi_level_percent": {"Ge 4p": 40, "Pd 4d": 25, "Ir 5d": 18, "Ge 4s": 12, "the rest": 5}, "states_at_the_fermi_level_per_eV_per_atom_of_its_element": {"Ir 5d": 0.33, "Pd 4d": 0.16, "Ge 4s": 0.056, "Ge 4p": 0.19}}, "ground_state": {"method": "r²SCAN", "program": "our DFT code", "energy_above_hull_meV_per_atom": 0, "magnetic_order": "none"}, "notes_on_the_results": {"notes": ["Within 1.5 eV of the Fermi level the density of states, per eV and atom and averaged over about 0.1 eV, is highest (0.59) at −1.25 eV. Within 1.5 eV of the Fermi level it is lowest (0.24) at +0.05 eV."]}, "run_times": {"this_property": ["Our DFT code, r²SCAN single point with density of states (8 atoms, 360 k-points, 2,376-point k-mesh for the density of states): 58 s on 16 vCPUs (AMD EPYC)."]}}